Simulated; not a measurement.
{"formula": "Rb4Np3S10", "space_group": "I4/mmm", "property": "electric field gradients and quadrupole couplings", "method": {"name": "r²SCAN+rVV10", "program": "dft", "known_error": "In our tests on 74 crystals, none a known magnet or with a U, 83 quadrupole couplings lay typically 10% from the measured ones, but small ones can be far off, and in four salts with nearly degenerate d orbitals Fe's Mössbauer splittings were mostly 1.6 to 3 times too large."}, "notes": ["Spin–orbit coupling is left out, which can move the gradients at and beside Np. In our tests it moved some heavy elements' by next to nothing, and Bi's in Bi₂Se₃ by over half.", "The gradients are those of the magnetic state, whose order, uneven filling of the orbitals or slight distortion can give a site a gradient or an asymmetry that the structure's symmetry forbids. An NQR line leaves out the hyperfine field of that order, which would split it.", "The remaining notes are on the crystal's structure and ground state.", "A partly filled 5f shell has several states in r²SCAN, and a calculation can end in one that is up to 0.1 eV per atom above the lowest, with another gap and another ranking of the magnetic orders.", "The ground state's moments on neptunium are the spins alone, without the orbital moments that spin–orbit coupling brings. The real moments on neptunium, and their order, may be quite different, or they may vanish.", "r²SCAN puts the filled 5f levels of neptunium too high and the empty ones too low, which can close a gap, and then makes its magnetic order unreliable.", "r²SCAN+rVV10 can give a metal moments that are too large, or that the real one lacks, and can choose the wrong order."], "caution": "Some of these results are doubtful; see the notes after them.", "values": {"sites": null}, "structure": {"cell": {"a": 5.163, "c": 36.883}, "sites": [["Rb", "4e", 0, 0, 0.2971], ["Rb", "4e", 0, 0, 0.4301], ["Np", "2a", 0, 0, 0], ["Np", "4e", 0, 0, 0.1402], ["S", "4c", 0, 0.5, 0], ["S", "4e", 0, 0, 0.0721], ["S", "4e", 0, 0, 0.2064], ["S", "8g", 0, 0.5, 0.139]], "relaxed_in": "r²SCAN+rVV10", "starting_structure": "a calculated one from the Alexandria database"}, "ground_state": {"method": "r²SCAN+rVV10", "program": "dft", "energy_above_hull_meV_per_atom": 120, "magnetic_order": "ferromagnetic", "kind_of_order_is_decided_in_this_method": false}, "notes_on_the_results": {"notes": ["The gradients are for atoms at rest. Vzz is the tensor's principal value of largest size, in 10²¹ V/m², and η its asymmetry. C_Q is the size of eQVzz/h, for ⁸⁷Rb, which has spin 3/2 and Q = +133.5 mb (Stone, IAEA, INDC(NDS)-0833, 2021). A site's number counts its element's sites in the structure's order. None is given as a value, since a gradient at Rb didn't settle.", "At Rb1, Vzz = −0.67 along c (towards a neighbouring S) and η = 0.13, so ⁸⁷Rb has C_Q = 2.18 MHz and its NQR line at 1.09 MHz. A coarser mesh of k-points changes it by 9%.", "The gradient at Rb2 didn't settle, since its Vzz of about −0.03 changes by 0.09 on a coarser mesh of k-points.", "Vzz at other sites: Np1 +14.8, Np2 −10.0, S1 −2.29 to −2.22, S2 +0.25, S3 +0.58, S4 −1.27 to −1.11. Vzz at Np is unsure, since the f shell may be partly filled, and this calculation can't be relied on for which of its orbitals are filled. Vzz at S is unsure, since it changes much with the k-points.", "At another element's site that isn't called unsure, a coarser mesh of k-points may change the gradient by up to a quarter, or by 0.04 × 10²¹ V/m² where it is small.", "The remaining notes are on the crystal's structure and ground state.", "The magnetic order is undecided, since an order that lay near or below parallel spins in rougher runs has no final run on this structure."]}, "run_times": {"this_property": ["r²SCAN+rVV10 single point with electric field gradients (34 atoms, 120 k-points, spin-polarised): 9.3 min on 32 vCPUs (AMD EPYC).", "r²SCAN+rVV10 single point with electric field gradients (34 atoms, 60 k-points, spin-polarised): 28 min on 16 vCPUs (Intel Xeon).", "Together these used 12 vCPU-hours."]}}